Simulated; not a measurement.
{"formula": "Fe3(PO4)2(OH)3", "space_group": "Pbcn", "property": "orbital make-up of the electronic states", "method": {"name": "r²SCAN+U (U = 2.5 eV on Fe), with Löwdin's projections of the states", "program": "our DFT code", "known_error": "In our tests on eleven compounds of Cr to Ni, VASP's U, which acts on other orbitals than our DFT code's, gave the d states 1 to 9 points more of the valence edge, in one made the lowest empty state another band's, and moved the d states' centre up by up to 0.4 eV and the anion's p down by up to 0.6 in the five where those were compared, while another choice of orbitals often changes a share by 10 to 60% of itself."}, "notes": ["Our DFT code projects the states on free atoms' orbitals, made orthogonal by Löwdin's method, and our own script averages over energy, so counts and shares are approximate.", "A shell's centre is the mean energy of the middle 80% of its filled states, over all its element's atoms, and its marks are the means around their 10% and 90% points. Its count includes its share of the bonds, so a formally empty shell has one too.", "What a shell has below the lowest energy that is counted, as in the 2s bands of N, O and F, is left out, so its count can be short.", "Energies are from the valence-band top, and states are counted down to −12 eV. A shell may have gaps between its marks, so its centre is a mean and needn't be a level. Weight in a distant band can pull a mark far out, and the centre too.", "The U lowers the filled states of the shell that it acts on and raises the empty ones, so these figures depend on its size.", "The shares of the highest filled and the lowest empty state are means over any states that are degenerate with them. Those within 0.3 eV can differ, since a flatter band nearby can outweigh that state.", "The rest of the states lies in shells that aren't named, such as most elements' outer s, or in no orbital, as between the atoms. Most metals' empty p shells aren't projected on, so their neighbours' counts and shares take in part of that weight.", "The remaining notes are on the crystal's structure and ground state.", "In our tests on oxides, the gap in r²SCAN with a U missed measured ones by 0.5 eV on average, and was about as often too wide as too narrow.", "r²SCAN+U can choose the wrong magnetic order, or give one to a crystal that really has none."], "values": {"filled_shells": {"Fe 3d": {"electrons_per_atom": 5.6, "centre_eV": -5.94, "lower_mark_eV": -7.6, "upper_mark_eV": -2.0}, "H 1s": {"electrons_per_atom": 0.3, "centre_eV": -6.31, "lower_mark_eV": -7.8, "upper_mark_eV": -4.0}, "P 3p": {"electrons_per_atom": 1.0, "centre_eV": -5.47, "lower_mark_eV": -7.3, "upper_mark_eV": -2.7}, "O 2p": {"electrons_per_atom": 5.1, "centre_eV": -3.25, "lower_mark_eV": -7.0, "upper_mark_eV": -0.8}}, "shares_within_0.3_eV_of_the_valence_band_top_percent": {"O 2p": 77, "Fe 3d": 19, "the rest": 3}, "shares_within_0.3_eV_of_the_conduction_band_bottom_percent": {"Fe 3d": 91, "O 2p": 7, "the rest": 1}, "shares_of_the_highest_filled_state_percent": {"O 2p": 80, "Fe 3d": 17, "the rest": 3}, "shares_of_the_lowest_empty_state_percent": {"Fe 3d": 94, "O 2p": 5, "the rest": 1}}, "structure": {"cell": {"a": 8.056, "b": 9.541, "c": 9.746}, "sites": [["Fe", "4a", 0, 0, 0], ["Fe", "8d", 0.1374, 0.4511, 0.1134], ["H", "4c", 0, 0.6521, 0.25], ["H", "8d", 0.1541, 0.1273, 0.1898], ["P", "8d", 0.2139, 0.2905, 0.395], ["O", "4c", 0, 0.5506, 0.25], ["O", "8d", 0.0864, 0.3874, 0.4706], ["O", "8d", 0.1097, 0.1586, 0.9121], ["O", "8d", 0.1508, 0.03, 0.1557], ["O", "8d", 0.1682, 0.2888, 0.2411], ["O", "8d", 0.2015, 0.1402, 0.4547]], "relaxed_in": "r²SCAN+U (U = 2.5 eV on Fe)", "starting_structure": "a calculated one from the Materials Project"}, "ground_state": {"method": "r²SCAN+U", "program": "our DFT code", "energy_above_hull_meV_per_atom": 28, "magnetic_order": "antiferromagnetic"}, "run_times": {"this_property": ["Our DFT code, r²SCAN+U single point with density of states (152 atoms, 3×3×3 k-mesh, 150-point k-mesh for the density of states, spin-polarised): 26 min on 32 vCPUs (Intel Xeon)."]}}